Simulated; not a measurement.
{"formula": "In2SnS4", "space_group": "Cmcm", "property": "phonon spectrum", "method": {"name": "harmonic phonons by finite displacements in r²SCAN", "program": "Our DFT code for the forces and phonopy 4.13 for the dynamical matrices, with our own scripts for the force constants, their interpolation and the sums", "known_error": "In our tests of r²SCAN, 11 of 136 crystals with a measured structure had an imaginary mode, and in 7 crystals whose lowest mode was at 20i to 73i cm⁻¹, VASP's lay within 9 cm⁻¹ of it. Those tests had phonopy's usual interpolation, and not this one, which hasn't been tested against measurement. It's least sure for the softest sound waves, which it can make too stiff or too soft, above all in layers, chains or molecules."}, "notes": ["The force constants are from frozen waves at 6 distinct wavevectors, on a superlattice that is at least 7 Å across.", "The LO–TO splitting is from Born charges and ε∞ found by perturbation theory in our DFT code with r²SCAN.", "The zone's boundary is listed only where a wave doubles the cell.", "A negative frequency is an imaginary one.", "Wavevectors q are in the reciprocal axes of the conventional cell. After ≡ comes the shortest equivalent one.", "The values leave out spin–orbit coupling."], "caution": "Some of these results are doubtful; see the notes after them.", "values": {"has_imaginary_modes": true, "most_imaginary_frequency_cm-1": -87, "most_imaginary_at": "Γ", "highest_frequency_cm-1": 316, "optical_frequencies_at_gamma_cm-1": [-87, 26, 30, 42, 56, 59, 59, 62, 80, 82, 84, 87, 93, 104, 107, 112, 133, 142, 144, 162, 174, 174, 174, 189, 191, 208, 215, 218, 243, 244, 244, 255, 275, 279, 282, 289, 297, 297, 308], "frequencies_at_zone_boundary_cm-1": {"q = (1, 0, 0) ≡ (0, 1, 0)": [-84, -26, 24, 25, 32, 47, 48, 56, 59, 61, 61, 64, 70, 70, 92, 104, 110, 113, 123, 128, 136, 156, 164, 177, 189, 204, 205, 208, 215, 225, 234, 238, 238, 244, 250, 273, 278, 286, 287, 299, 300, 316], "q = (1/2, 1/2, 0)": [-78, -22, 42, 54, 56, 65, 68, 69, 70, 74, 84, 90, 99, 99, 107, 112, 124, 130, 142, 146, 162, 162, 177, 187, 196, 216, 217, 217, 218, 230, 232, 236, 251, 255, 270, 272, 273, 285, 286, 288, 298, 301], "q = (1, 0, 1/2) ≡ (0, 1, 1/2)": [-60, -60, -6, -6, 35, 35, 53, 53, 61, 61, 64, 64, 82, 82, 98, 98, 112, 112, 118, 118, 149, 149, 184, 184, 189, 189, 206, 206, 213, 213, 241, 241, 242, 242, 259, 259, 283, 283, 289, 289, 312, 312], "q = (1/2, 1/2, 1/2)": [-58, -58, 51, 51, 63, 63, 68, 68, 72, 72, 85, 85, 101, 101, 109, 109, 127, 127, 152, 152, 159, 159, 180, 180, 203, 203, 219, 219, 225, 225, 234, 234, 257, 257, 260, 260, 282, 282, 292, 292, 298, 298], "q = (0, 0, 1/2)": [-15, -15, 25, 25, 35, 35, 40, 40, 54, 54, 78, 78, 81, 81, 97, 97, 104, 104, 121, 121, 160, 160, 167, 167, 170, 170, 192, 192, 214, 214, 232, 232, 243, 243, 273, 273, 286, 286, 291, 291, 308, 308]}, "dispersion_cm-1": {"(ζ, 0, 0)": {"ζ = 0": [-87, 0, 0, 0, 30, 30, 42, 56, 59, 59, 62, 80, 82, 84, 93, 104, 107, 112, 133, 136, 142, 144, 174, 174, 174, 189, 191, 208, 213, 215, 243, 244, 244, 255, 275, 276, 279, 282, 289, 297, 297, 308], "ζ = 1/2*": [-78, -16, 41, 54, 59, 66, 69, 75, 76, 77, 81, 86, 87, 104, 105, 109, 128, 143, 144, 150, 154, 166, 174, 184, 197, 197, 219, 224, 226, 230, 237, 240, 241, 249, 267, 274, 275, 285, 286, 289, 298, 302], "ζ = 1": [-84, -26, 24, 25, 32, 47, 48, 56, 59, 61, 61, 64, 70, 70, 92, 104, 110, 113, 123, 128, 136, 156, 164, 177, 189, 204, 205, 208, 215, 225, 234, 238, 238, 244, 250, 273, 278, 286, 287, 299, 300, 316]}, "(0, ζ, 0)": {"ζ = 0": [-87, 0, 0, 0, 26, 30, 42, 56, 59, 62, 77, 80, 82, 87, 90, 93, 104, 107, 112, 142, 144, 144, 162, 174, 174, 189, 191, 208, 215, 218, 230, 243, 244, 255, 269, 275, 282, 289, 290, 297, 298, 308], "ζ = 1/2*": [-84, -10, 17, 26, 38, 40, 41, 48, 60, 67, 67, 68, 70, 84, 93, 94, 103, 107, 119, 140, 143, 159, 165, 169, 182, 194, 208, 209, 212, 220, 223, 241, 244, 252, 260, 273, 280, 287, 288, 298, 298, 314], "ζ = 1": [-84, -26, 24, 25, 32, 47, 48, 56, 59, 61, 61, 64, 70, 70, 92, 104, 110, 113, 123, 128, 136, 156, 164, 177, 189, 204, 205, 208, 215, 225, 234, 238, 238, 244, 250, 273, 278, 286, 287, 299, 300, 316]}, "(0, 0, ζ)": {"ζ = 0": [-31, 0, 0, 0, 26, 30, 42, 59, 59, 62, 68, 80, 82, 84, 87, 93, 107, 112, 117, 133, 144, 159, 162, 174, 174, 174, 189, 191, 208, 218, 219, 243, 244, 244, 275, 279, 280, 282, 297, 297, 300, 308], "ζ = 1/4*": [-28, 11, 16, 28, 29, 29, 40, 42, 53, 70, 74, 78, 80, 81, 90, 98, 104, 110, 118, 127, 151, 161, 164, 171, 172, 173, 191, 192, 210, 217, 223, 240, 243, 244, 274, 276, 282, 285, 291, 297, 303, 309], "ζ = 1/2": [-15, -15, 25, 25, 35, 35, 40, 40, 54, 54, 78, 78, 81, 81, 97, 97, 104, 104, 121, 121, 160, 160, 167, 167, 170, 170, 192, 192, 214, 214, 232, 232, 243, 243, 273, 273, 286, 286, 291, 291, 308, 308]}}, "density_of_states": {"bin_width_cm-1": 20, "percent_of_modes": [0, 2, 6, 12, 8, 6, 6, 5, 4, 4, 8, 8, 6, 5, 10, 3], "percent_imaginary": 4.7}, "mean_frequency_cm-1": null, "zero_point_energy_meV_per_atom": null, "vibrational_entropy_J_per_K_mol_atoms": null, "isochoric_heat_capacity_J_per_K_mol_atoms": null}, "structure": {"cell": {"a": 3.887, "b": 12.636, "c": 12.692}, "sites": [["In", "8f", 0, 0.3586, 0.0647], ["Sn", "4c", 0, 0.0958, 0.25], ["S", "4a", 0, 0, 0], ["S", "4c", 0, 0.447, 0.25], ["S", "8f", 0, 0.2706, 0.6166]], "relaxed_in": "r²SCAN", "starting_structure": "a calculated one from the Alexandria database"}, "ground_state": {"method": "r²SCAN", "program": "our DFT code", "energy_above_hull_meV_per_atom": 50, "magnetic_order": "none"}, "notes_on_the_results": {"notes": ["For the interpolation, each force constant, apart from the dipoles' part, which is summed by Ewald's method, is shared among its pair's periodic images, with weights that fall as the seventh power of their distance, and the shares are then adjusted to meet Born and Huang's conditions of rotational invariance and zero stress. That leaves the modes at the superlattice's own wavevectors as they were calculated.", "There are imaginary modes at 6 of the 6 wavevectors that were calculated. The lowest calculated mode is 87i cm⁻¹ at Γ. It has 56% of its kinetic energy on S and 40% on Sn, and moves the atoms mostly along c. S moves furthest. So the crystal would distort at 0 K, unless zero-point motion prevents it. Heat can make such a structure stable, which harmonic phonons can't show.", "The optical frequencies at Γ are without the shift of the longitudinal modes, which takes none above the highest.", "The sums over the modes don't count as values, since they need every mode to be real. With every imaginary mode, which is 4.7% of all, taken as a real one of the same size, the sums over the zone give a mean frequency of 162 cm⁻¹, a zero-point energy of 30.1 meV per atom, and at 298 K an entropy of 36.5 and a heat capacity of 23.4 J/(K·mol of atoms).", "The dispersion's lines are in the reciprocal axes of the conventional cell, and run from Γ up to the wave that doubles the primitive cell. A point with * is interpolated, which is least sure for the lowest branches, and can make a real mode imaginary, or an imaginary one real. At ζ = 0 the longitudinal modes have their shift for that direction. On a superlattice under 10 Å across, a low mode with * can be off by half or more, as one was in our test of HfVGe.", "The remaining notes are on the crystal's structure and ground state.", "Another structure of this formula, one built by analogy with a form of PbIn₂S₄, in space group Pnma, lies 28 meV per atom below the crystal.", "In r²SCAN, a gap as narrow as this crystal's is often half the real one, or less."]}, "run_times": {"this_property": ["Our DFT code, r²SCAN single point (14 atoms, 192 k-points): 64 s on 4 vCPUs (Intel Xeon).", "Our DFT code, r²SCAN single point, 62 runs: from 12 s (14 atoms, 192 k-points) to 1.9 min (28 atoms, 96 k-points) on 16 vCPUs, summing to 55 min.", "Our DFT code, r²SCAN DFPT permittivity and Born charges with their ground state (14 atoms, 80 k-points, further k-points of its own for the field's response): 42 s on 16 vCPUs (AMD EPYC).", "phonopy, phonon spectrum and thermal properties from given force constants (14 atoms): 3 s on 4 vCPUs (AMD EPYC).", "phonopy, phonon spectrum and thermal properties from given force constants (14 atoms): 26 s on 1 vCPU (Intel Xeon).", "phonopy, phonon density of states from given force constants (14 atoms): 7 s on 1 vCPU (Intel Xeon).", "phonopy, phonon dispersion from given force constants (14 atoms): 1 s on 1 vCPU (Intel Xeon).", "Together these used 15 vCPU-hours."]}}